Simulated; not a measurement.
{"step": "CCCC* → 2 C2*", "face": "Al₃Sc(111)", "about": "Part of a survey of atoms and small clusters of C, B, Si and P, some with N or O, which a precursor or co-reactant might leave in the thermal atomic layer deposition of Al3Sc on itself. The slab was cut from the crystal at rev-vdW-DF2's lattice (a = 4.094 Å), and is 7.3 Å thick, with its lowest 50% of atoms held and Al and Sc outermost. In rev-vdW-DF2 it had the lowest surface energy of 9 endings of 5 low-index faces that aren't polar, each in its smallest cell, at chemical potentials midway between those of the film's equilibria with its two neighbouring solids. In rev-vdW-DF2's tests of this slab with Cl, CO and an adatom, a finer k-mesh than the energies' moved an energy of adsorption by up to 0.03 eV (2.3%), a wider cell (where the site was the same) by 0.04 eV (2.8%), and more held layers by 0.11 eV (7.6%), where the percentages are of those energies' mean size.", "method": "Plane-wave PAW DFT in our DFT code. rev-vdW-DF2 made the structures and vibrations, from starts that learned potentials proposed, and r²SCAN+rVV10, optB88-vdW and RPBE are single points on those structures. optB88-vdW is close kin to rev-vdW-DF2, so their agreement shows little, and RPBE has no dispersion, so it binds large fragments too weakly. A star marks what is adsorbed. Each fragment is alone in its cell on a clean face, where a film that grows is crowded and rough. Energies are electronic, with no zero-point energy unless they say so. The slab is Al48Sc16, with its lowest 32 atoms held, in a cell of 1.16 nm² by 22.5 Å, with a dipole correction. Its k-mesh is 2×2 shifted for structures and 3×3 shifted for energies, which are extrapolated from a Gaussian smearing of 0.2 eV. Each energy had a search for lower electronic states. rev-vdW-DF2's also tested for a magnet, and the other methods have spin only where it found one. Wavenumbers are with the slab held still, so by the reduced mass the stretch of a bond to one of its atoms is too low, by up to about half where that atom is much the lighter. Reactants and products are each at their lowest found, and apart, from runs that aren't among those timed here. Atoms count as bonded within 1.22 times the sum of their covalent radii plus 0.1 Å, and hollows of different stacking aren't told apart.", "search": "The learned potential PET-MAD began 18 scans and 40 guesses with the bonds half made, and refined the lowest, which it also tried at 24 other places. Another learned potential climbed from 32 copies of the lowest tops. DFT tried 2 of the lowest paths, and a lower one may exist. Moves between sites and conformers are taken to be faster than the step. One calculator jumped between all these structures, which is the likely cause of any warning on its trajectory's energy.", "known_errors": ["Against 15 barriers of small molecules on Ru, Rh, Ir and NiAl, derived from measurements (three are those of functionals that match molecular beams, one of them RPBE), the mean absolute error was 0.41 eV (46% of the mean size) in rev-vdW-DF2, 0.50 (55%) in r²SCAN+rVV10, 0.35 (39%) in optB88-vdW and 0.16 (18%) in RPBE. On average rev-vdW-DF2 put the 7 from the gas 0.56 eV (77%) too low, the 5 splittings on the surface 0.29 eV (31%) too low and the 3 recombinations 0.28 eV (22%) too high. In rev-vdW-DF2, 29 differences between them of over 0.2 eV (0.87 on average) were 58% off, and 86% had the right sign. So rev-vdW-DF2 missed our pass mark (0.2 eV and 25%, with differences under 50% off and 85% right in sign). RPBE met it. Trends between faces are barely tested. No measured case had a halogen, a precursor or a large ligand, or was on Mo or a silicide.", "No measured case had B, Si, P, a bare cluster or a C–C scission, and the error in an energy of formation grows with each atom.", "A random 162 steps were searched again on PET-MAD alone, about three times as hard and from another seed. In rev-vdW-DF2 its top was over 0.1 eV lower (about 14% of a typical barrier) in 24, and that much higher in 11. Only 10 of the lower ones were converged saddles that lead to the products, and those were at most 0.5 eV lower.", "As a test of the program alone, VASP made r²SCAN+rVV10 single points on the same structures for 1099 steps of smaller fragments without spin. Its barriers differed from our DFT code's by a mean 0.004 eV (0.6% of their mean size), and by at most 0.03."], "outcome": "The top is a saddle that was converged on DFT's forces, with a negative curvature along its mode. DFT relaxations from its two sides gave the structures before and after it. Those could stop at 0.05 eV/Å, so either may be a shelf and no true minimum.", "top_above_the_reactants_eV": {"rev-vdW-DF2": 0.88, "r²SCAN+rVV10": 0.7, "optB88-vdW": 0.83, "RPBE": 1.11, "range": "0.41 eV, 47% of their mean size (0.18 eV without RPBE)"}, "reaction_energy_eV": {"rev-vdW-DF2": -0.57, "r²SCAN+rVV10": -0.82, "optB88-vdW": -0.69, "RPBE": -0.21, "range": "0.61 eV, 107% of their mean size (0.25 eV without RPBE)", "signs": "agree"}, "rates": {"about": "By transition-state theory, at kT/h over the highest in free energy of the top and the two sides, with no tunnelling, diffusion or count of equivalent paths. Where two fragments meet, a constant is per site, and is to be multiplied by both coverages. The adsorbate's atoms vibrate harmonically on a rigid slab, with imaginary modes and those under 50 cm⁻¹ raised to that, which understates the entropy of what is loosely bound.", "°C": [200, 300, 400], "forward": {"rev-vdW-DF2_zero_point_change_to_the_top_eV": -0.06, "rev-vdW-DF2_prefactor_over_the_top_at_300_°C_per_s": "6.2e+12", "log10_rate_constant_per_s": {"rev-vdW-DF2": [4.1, 5.7, 6.8], "r²SCAN+rVV10": [6.0, 7.2, 8.1], "optB88-vdW": [4.6, 6.1, 7.1], "RPBE": [1.6, 3.6, 5.0], "range": [4.4, 3.6, 3.1], "range_without_RPBE": [1.9, 1.5, 1.3]}}, "backward": {"rev-vdW-DF2_zero_point_change_to_the_top_eV": -0.01, "rev-vdW-DF2_prefactor_over_the_top_at_300_°C_per_s": "6.6e+12", "log10_rate_constant_per_s": {"rev-vdW-DF2": [-2.5, 0.2, 2.1], "r²SCAN+rVV10": [-3.3, -0.5, 1.5], "optB88-vdW": [-3.2, -0.4, 1.6], "RPBE": [-1.2, 1.3, 3.0], "range": [2.1, 1.8, 1.5], "range_without_RPBE": [0.8, 0.7, 0.6]}}}, "in_rev-vdW-DF2": {"apart": {"CCCC*": "C to 2 Al and 1 Sc (×2); C to 1 Sc (×2)", "C2*": "C to 2 Al and 2 Sc (×2)"}, "along_the_path": {"before": {"eV_against_the_top_on_the_structures_mesh": -0.3, "parting_C2–C3_Å": 1.49, "bonded": "C to 2 Al and 1 Sc (×2); C to 3 Al and 1 Sc; C to 2 Al and 2 Sc"}, "top": {"eV_against_the_top_on_the_structures_mesh": 0.0, "parting_C2–C3_Å": 1.92, "bonded": "C to 2 Al and 1 Sc (×2); C to 3 Al and 2 Sc; C to 2 Al and 2 Sc"}, "after": {"eV_against_the_top_on_the_structures_mesh": -0.82, "parting_C2–C3_Å": 2.9, "bonded": "C to 2 Al and 1 Sc (×2); C to 2 Al and 2 Sc (×2)"}}, "at_the_top": {"bonds_to_the_slab_Å": {"C1–Al(s)": [1.96, 2.05], "C1–Sc(s)": [2.26], "C2–Al(s)": [2.12, 2.18], "C2–Sc(s)": [2.33], "C3–Al(s)": [1.98, 2.28, 2.49], "C3–Sc(s)": [2.66, 2.75], "C4–Al(s)": [1.94, 1.99], "C4–Sc(s)": [2.17, 2.62]}, "own_bonds_Å": {"C1–C2": 1.33, "C2–C3": 1.92, "C3–C4": 1.38}, "bader_charge_e": "not given, as its basins were doubtful", "work_function_eV": {"clean": 4.43, "with_it": 4.44}, "d_band_centre_of_the_bonded_atoms_when_clean_eV": 1.94, "largest_move_of_a_slab_atom_Å": 0.64, "wavenumbers_cm-1": "373i 225 306 331 382 412 458 491 562 772 1228 1429", "structure_Å": "C1 0.00 0.00 1.09; C2 0.16 1.32 1.11; C3 1.74 2.13 0.38; C4 1.47 3.48 0.24; Sc(s) -1.70 0.78 -0.19; Al(s) 1.43 0.31 -0.34; Al(s) -0.08 -1.79 0.31; Al(s) -0.49 3.22 0.45; Sc(s) 1.36 2.56 -2.22; Sc(s) 4.12 0.88 -0.18; Al(s) 3.36 3.63 -0.17; Sc(s) 1.31 5.60 -0.17"}}, "doubts": ["Some of these results are doubtful; see the notes after them."], "notes_on_the_results": {"doubts": ["C2* moves an atom of the slab by 0.87 Å, so it doesn't simply lie on the face as that was cut."]}, "run_times": ["a search for a fragment's poses with the learned potential PET-MAD (68 atoms): 423 s on 16 vCPUs (Intel Xeon).", "a search for a step's saddles with the learned potential PET-MAD (68 atoms): 273 s on 16 vCPUs (AMD EPYC).", "rev-vdW-DF2 search for a saddle and its ends in our DFT code, with the learned potential PET-MAD choosing the steps (68 atoms): 453 s on 16 vCPUs (Intel Xeon).", "rev-vdW-DF2 relaxation of a slab in our DFT code (64 atoms): 17 s on 16 vCPUs (AMD EPYC).", "rev-vdW-DF2 single point on a slab in our DFT code, with a search for lower electronic states, 3 runs (64 to 68 atoms): 12 to 122 s each on 16 vCPUs (AMD EPYC).", "r²SCAN+rVV10 single point on a slab in our DFT code, with a search for lower electronic states, 2 runs (64 to 68 atoms): 69 to 75 s each on 16 vCPUs (AMD EPYC).", "optB88-vdW single point on a slab in our DFT code, with a search for lower electronic states, 2 runs (64 to 68 atoms): 29 s each on 16 vCPUs (AMD EPYC).", "RPBE single point on a slab in our DFT code, with a search for lower electronic states, 2 runs (64 to 68 atoms): 20 to 25 s each on 16 vCPUs (AMD EPYC).", "searches for saddles and their ends with a learned potential, and not DFT (68 atoms): 5 s on one shared H100.", "rev-vdW-DF2 force constants of an adsorbate by finite differences in our DFT code (68 atoms): 189 s on 16 vCPUs (AMD EPYC)."]}